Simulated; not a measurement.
{"formula": "Y2Ir2Si2C", "space_group": "C2/m", "property": "optical response and colour of a metal", "method": {"name": "r²SCAN", "program": "dft", "known_error": "In our tests on 21 metals, its reflectance near 633 nm missed the measured one by 4 percentage points in the median, but by 19 to 28 in copper, TiN and AuAl₂, and in an earlier test by 38 in VN."}, "notes": ["The spectrum is that of independent particles, without local fields or spin–orbit coupling. The free electrons' damping isn't calculated, but taken as 0.1 eV. The transitions between bands are smeared by 0.1 eV, and their lifetimes, which would smooth peaks and dips, are left out.", "A reflectance is a flat surface's at normal incidence, and the colour is that of its mirror reflection in daylight. They and ε are means over polarisations. The film is free-standing and has that mean ε, and the sunlight is AM1.5G. The sphere is far smaller than the wavelength, and a value for a range is a mean over photon energy. The dip is the lowest clear local minimum from 390 to 750 nm, and its place is only rough.", "The lowest plasmon is taken as the first energy at which ε₁ rises through zero with an ε₂ under 2, or under 5 if that zero is sharp. The strongest peak of energy loss can lie far higher. Over 8 eV ε₁ often grazes zero, so the plasmon can be many eV wide, and another zero could have counted. Its energy hasn't been tested against measurement."], "values": {"unscreened_plasma_energy_of_free_electrons_eV": 3.17, "least_unscreened_plasma_energy_over_polarisations_eV": 2.46, "polarisation_of_plasmon_and_onset": "in the direction in which the crystal conducts best", "lowest_plasmon_eV": 17.29, "interband_onset_eV": null, "reflectance_percent": {"450 nm": 41, "550 nm": 39, "633 nm": 42, "650 nm": 45}, "permittivity_at_633_nm": {"ε1": 2.0, "ε2": 11}, "dip_in_reflectance": {"wavelength_nm": 580, "reflectance_percent": 38}, "interband_ε2": {"0.5 eV": 27, "0.75 eV": 31, "1 eV": 31, "1.25 eV": 27, "1.5 eV": 17, "2 eV": 11, "3 eV": 13, "5 eV": 9.2}, "colour_CIELAB": {"L*": 69, "a*": 1, "b*": -2, "C*": 3}, "sunlight_absorbed_by_an_opaque_piece_percent": 52, "daylight_through_a_10_nm_film_percent": 37, "width_of_hyperbolic_range_eV": 0.0, "absorption_of_a_small_sphere_in_water_um2_per_um3": {"400 to 700 nm": 13, "700 to 1350 nm": 6.4}, "mean_interband_ε2_from_800_to_2500_nm": 27}, "structure": {"cell": {"a": 10.902, "b": 3.989, "c": 6.948, "beta": 129.26}, "sites": [["Y", "4i", 0.432, 0, 0.6984], ["Ir", "4i", 0.2058, 0, 0.0992], ["Si", "4i", 0.1465, 0, 0.686], ["C", "2a", 0, 0, 0]], "relaxed_in": "r²SCAN", "starting_structure": "a calculated one from the Alexandria database"}, "ground_state": {"method": "r²SCAN", "program": "dft", "energy_above_hull_meV_per_atom": 93, "magnetic_order": "none"}, "notes_on_the_results": {"notes": ["The free electrons' plasma energy is 3.17 eV (3.5 at 59° from c, 3.4 along b and 2.5 at 20° from a). The plasmon is given for light polarised in the direction in which the crystal conducts best. That polarisation's ε₁ first rises through zero at 0.61 eV, but with an ε₂ of 29 that is too damped to count as a plasmon. The lowest zero that is sharp, or has little loss, is the plasmon at 17.29 eV.", "Up to 8 eV, the mean ε₂ of the transitions between bands has local peaks of 31 at 0.9 eV and 14 at 3.1 eV. For light polarised in the direction in which the crystal conducts best, the ε₂ of the transitions between bands is already over 1 at 0.3 eV, the lowest energy that is looked at, so no onset is given. A clear window, in which it stays under 1 just above the plasmon, is looked for only where the plasmon lies under 5 eV.", "At 633 nm, by axis, ε is −3.1 + 14i at 29° from a, 3.5 + 12i along b and 5.6 + 8.1i at 11° from c. Depending on the polarisation, the reflectance runs from 32 to 53%, a contrast of 21 points.", "Between 0.5 and 5 eV, a small sphere of it in water absorbs with its most prominent peak at 2.00 eV, where its cross-section for each volume is 13 μm² per μm³ and ε is −1.6 + 13i for the polarisation that absorbs most. By 5 eV that cross-section has risen further, to 51. The sphere's plasmon needs ε₁ near −3.5 and a small ε₂.", "From 3.82 eV to 6.22 eV, ε₁ is negative for one polarisation and positive for another, and that is the widest of several such stretches. But to count as hyperbolic it has to be larger in size than ε₂ in both, and no such range is 0.05 eV wide. Within that stretch it comes nearest at 5.52 eV, where ε is −1.8 + 6.8i at 28° from a and 1.9 + 8.2i at 11° from c."]}, "run_times": {"this_property": ["r²SCAN single point with independent-particle optics (7 atoms, 540 k-points, 91 bands, k·p interpolation between the k-points): 2.1 min on 4 vCPUs (Intel Xeon)."]}}